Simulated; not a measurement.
{"formula": "BaNd2Mo4O16", "space_group": "C2/c", "property": "band gap", "method": {"name": "HSE06, without phonons or spin–orbit coupling", "program": "our DFT code"}, "notes": ["Real 4f levels can lie within the gap, and absorb light below it.", "The remaining notes are on the crystal's structure and ground state.", "Nd is calculated as trivalent, with its 4f electrons held in the core, so their moment and levels are left out. Its PAW file is pslibrary's, regenerated with an added f projector that was set by agreement with VASP."], "values": {"band_gap_eV": 4.85, "gap_type": "direct", "valence_top_at": "Γ", "conduction_bottom_at": "Γ", "least_direct_gap_eV": 4.85}, "structure": {"cell": {"a": 5.345, "b": 12.828, "c": 19.506, "beta": 91.23}, "sites": [["Ba", "4e", 0, 0.0316, 0.25], ["Nd", "8f", 0.0021, 0.1475, 0.4666], ["Mo", "8f", 0.0044, 0.2591, 0.8486], ["Mo", "8f", 0.0088, 0.4407, 0.0924], ["O", "8f", 0.1274, 0.1401, 0.8237], ["O", "8f", 0.1236, 0.4151, 0.3304], ["O", "8f", 0.1495, 0.331, 0.0471], ["O", "8f", 0.1568, 0.2416, 0.5697], ["O", "8f", 0.2094, 0.3048, 0.712], ["O", "8f", 0.2283, 0.4574, 0.605], ["O", "8f", 0.244, 0.1495, 0.137], ["O", "8f", 0.2506, 0.0175, 0.5367]], "relaxed_in": "r²SCAN", "starting_structure": "a measured one from the Crystallography Open Database"}, "ground_state": {"method": "r²SCAN", "program": "our DFT code", "energy_above_hull_meV_per_atom": 0, "band_gap_eV": 3.78, "magnetic_order_without_4f_moments": "none"}, "notes_on_the_results": {"on_the_method": {"known_error": "In our tests on 35 oxides of early transition metals to which it gave over 4 eV, HSE06's gap was always wider than the measured one, mostly an edge of absorption, by 1.0 eV on average."}}, "run_times": {"this_property": ["Our DFT code, HSE06 single point with band energies (46 atoms, 12 k-points, bands at 4 k-points): 4.5 min on 32 vCPUs (AMD EPYC)."]}}